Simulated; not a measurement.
{"series": "A molecule parts over two of the surface's atoms (the etchant: HX; the proton's relay: none; the surface: bare amorphous HfO₂; the earlier steps: 1 × HX on one Hf; the atoms to which its halves are drawn: Hf and O)", "what_changes": "the halogen X", "about": "These values are gathered from the members' own records, and the series may have further members that aren't given here. A pair of members is compared in the methods that have both. The methods disagree on it if two put it in opposite orders, each by more than any stated margin, and it's otherwise too close to tell if one is within that margin. Signs are counted likewise. A percentage is null where the mean size is within the margin. Agreement between methods doesn't show that they're right.", "quantities": [{"quantity": "the barrier from the lowest earlier minimum on the surface to the saddle, in eV", "methods_and_checks": ["Plane-wave PAW DFT on slabs in the DFT code, with no zero-point terms. A learned potential proposed the structures, r²SCAN+rVV10 converged them, and any other method is a single point on those. This sort of step hasn't been checked against measurements. Where 17 saddles from the same search were set against experiments, mostly for small molecules on silicon and metals, r²SCAN+rVV10's energy from the gas was off by 0.38 eV on average (70% of their mean size), and too low in 16. RPBE has no dispersion term, so can put a state that dispersion binds, as it does a large adsorbed molecule, far too high. The methods' agreement is therefore also counted without it."], "members": [{"member": "F", "note": "Its own record lists a doubt. It's at Hf79, which its earlier steps chose, so other members may be at other sites of the glass. In its path's product the new halogen also bridges to a second cation, Hf60. Its path leads to *HfF–F + H (on 1 O), in a form 1.11 eV above the lowest product found in r²SCAN+rVV10. The barrier to that one wasn't calculated.", "r²SCAN+rVV10": 0.35, "HSE06-D3(BJ)": 0.43, "rev-vdW-DF2": 0.4, "RPBE": 0.6, "ωB97M-V": 0.43}, {"member": "Cl", "note": "No stable product was found. It's at Hf79, which its earlier steps chose, so other members may be at other sites of the glass."}, {"member": "Br", "note": "Its own record lists a doubt. It's at Hf84, which its earlier steps chose, so other members may be at other sites of the glass. Its path leads to *HfBr–Br + H (on 1 O), in a form 0.60 eV above the lowest product found in r²SCAN+rVV10. The barrier to that one wasn't calculated.", "r²SCAN+rVV10": 0.76, "HSE06-D3(BJ)": 0.74, "rev-vdW-DF2": 0.77, "RPBE": 0.79, "ωB97M-V": 0.85}], "agreement": {"margin": 0.03, "all methods but RPBE": {"on_each_member's_sign": {"agree": 2, "disagree": 0}, "on_each_pair's_order": {"agree": 1, "disagree": 0}}, "all methods": {"on_each_member's_sign": {"agree": 2, "disagree": 0}, "on_each_pair's_order": {"agree": 1, "disagree": 0}}, "HSE06-D3(BJ) against r²SCAN+rVV10": {"on_each_member's_sign": {"agree": 2, "disagree": 0}, "on_each_pair's_order": {"agree": 1, "disagree": 0}, "mean_difference": 0.03, "mean_absolute_difference_as_percent_of_the_mean_size": 9.0, "mean_absolute_difference_in_changes_between_members_as_percent_of_their_mean_size": 24.4}, "rev-vdW-DF2 against r²SCAN+rVV10": {"on_each_member's_sign": {"agree": 2, "disagree": 0}, "on_each_pair's_order": {"agree": 1, "disagree": 0}, "mean_difference": 0.03, "mean_absolute_difference_as_percent_of_the_mean_size": 5.4, "mean_absolute_difference_in_changes_between_members_as_percent_of_their_mean_size": 9.8}, "ωB97M-V against r²SCAN+rVV10": {"on_each_member's_sign": {"agree": 2, "disagree": 0}, "on_each_pair's_order": {"agree": 1, "disagree": 0}, "mean_difference": 0.085, "mean_absolute_difference_as_percent_of_the_mean_size": 15.3, "mean_absolute_difference_in_changes_between_members_as_percent_of_their_mean_size": 2.4}, "RPBE against r²SCAN+rVV10": {"on_each_member's_sign": {"agree": 2, "disagree": 0}, "on_each_pair's_order": {"agree": 1, "disagree": 0}, "mean_difference": 0.14, "mean_absolute_difference_as_percent_of_the_mean_size": 25.2, "mean_absolute_difference_in_changes_between_members_as_percent_of_their_mean_size": 53.7}}}, {"quantity": "the largest rise on the whole way from the reactants to the products, any desorption included, in eV", "methods_and_checks": ["Plane-wave PAW DFT on slabs in the DFT code, with no zero-point terms. A learned potential proposed the structures, r²SCAN+rVV10 converged them, and any other method is a single point on those. This sort of step hasn't been checked against measurements. Where 17 saddles from the same search were set against experiments, mostly for small molecules on silicon and metals, r²SCAN+rVV10's energy from the gas was off by 0.38 eV on average (70% of their mean size), and too low in 16. RPBE has no dispersion term, so can put a state that dispersion binds, as it does a large adsorbed molecule, far too high. The methods' agreement is therefore also counted without it."], "members": [{"member": "F", "note": "Its own record lists a doubt. It's at Hf79, which its earlier steps chose, so other members may be at other sites of the glass. In its path's product the new halogen also bridges to a second cation, Hf60. Its path leads to *HfF–F + H (on 1 O), in a form 1.11 eV above the lowest product found in r²SCAN+rVV10. The barrier to that one wasn't calculated.", "r²SCAN+rVV10": 0.35, "HSE06-D3(BJ)": 0.43, "rev-vdW-DF2": 0.4, "RPBE": 0.6, "ωB97M-V": 0.43}, {"member": "Cl", "note": "No stable product was found. It's at Hf79, which its earlier steps chose, so other members may be at other sites of the glass."}, {"member": "Br", "note": "Its own record lists a doubt. It's at Hf84, which its earlier steps chose, so other members may be at other sites of the glass. Its path leads to *HfBr–Br + H (on 1 O), in a form 0.60 eV above the lowest product found in r²SCAN+rVV10. The barrier to that one wasn't calculated.", "r²SCAN+rVV10": 0.76, "HSE06-D3(BJ)": 0.74, "rev-vdW-DF2": 0.77, "RPBE": 0.79, "ωB97M-V": 0.85}], "agreement": {"margin": 0.03, "all methods but RPBE": {"on_each_member's_sign": {"agree": 2, "disagree": 0}, "on_each_pair's_order": {"agree": 1, "disagree": 0}}, "all methods": {"on_each_member's_sign": {"agree": 2, "disagree": 0}, "on_each_pair's_order": {"agree": 1, "disagree": 0}}, "HSE06-D3(BJ) against r²SCAN+rVV10": {"on_each_member's_sign": {"agree": 2, "disagree": 0}, "on_each_pair's_order": {"agree": 1, "disagree": 0}, "mean_difference": 0.03, "mean_absolute_difference_as_percent_of_the_mean_size": 9.0, "mean_absolute_difference_in_changes_between_members_as_percent_of_their_mean_size": 24.4}, "rev-vdW-DF2 against r²SCAN+rVV10": {"on_each_member's_sign": {"agree": 2, "disagree": 0}, "on_each_pair's_order": {"agree": 1, "disagree": 0}, "mean_difference": 0.03, "mean_absolute_difference_as_percent_of_the_mean_size": 5.4, "mean_absolute_difference_in_changes_between_members_as_percent_of_their_mean_size": 9.8}, "ωB97M-V against r²SCAN+rVV10": {"on_each_member's_sign": {"agree": 2, "disagree": 0}, "on_each_pair's_order": {"agree": 1, "disagree": 0}, "mean_difference": 0.085, "mean_absolute_difference_as_percent_of_the_mean_size": 15.3, "mean_absolute_difference_in_changes_between_members_as_percent_of_their_mean_size": 2.4}, "RPBE against r²SCAN+rVV10": {"on_each_member's_sign": {"agree": 2, "disagree": 0}, "on_each_pair's_order": {"agree": 1, "disagree": 0}, "mean_difference": 0.14, "mean_absolute_difference_as_percent_of_the_mean_size": 25.2, "mean_absolute_difference_in_changes_between_members_as_percent_of_their_mean_size": 53.7}}}, {"quantity": "the saddle's energy from the gas, in eV", "methods_and_checks": ["Plane-wave PAW DFT on slabs in the DFT code, with no zero-point terms. A learned potential proposed the structures, r²SCAN+rVV10 converged them, and any other method is a single point on those. This sort of step hasn't been checked against measurements. Where 17 saddles from the same search were set against experiments, mostly for small molecules on silicon and metals, r²SCAN+rVV10's energy from the gas was off by 0.38 eV on average (70% of their mean size), and too low in 16. RPBE has no dispersion term, so can put a state that dispersion binds, as it does a large adsorbed molecule, far too high. The methods' agreement is therefore also counted without it."], "members": [{"member": "F", "note": "Its own record lists a doubt. It's at Hf79, which its earlier steps chose, so other members may be at other sites of the glass. In its path's product the new halogen also bridges to a second cation, Hf60. Its path leads to *HfF–F + H (on 1 O), in a form 1.11 eV above the lowest product found in r²SCAN+rVV10. The barrier to that one wasn't calculated. ", "r²SCAN+rVV10": -0.26, "HSE06-D3(BJ)": -0.09, "rev-vdW-DF2": -0.09, "RPBE": 0.44, "ωB97M-V": -0.14}, {"member": "Cl", "note": "No stable product was found. It's at Hf79, which its earlier steps chose, so other members may be at other sites of the glass."}, {"member": "Br", "note": "Its own record lists a doubt. It's at Hf84, which its earlier steps chose, so other members may be at other sites of the glass. Its path leads to *HfBr–Br + H (on 1 O), in a form 0.60 eV above the lowest product found in r²SCAN+rVV10. The barrier to that one wasn't calculated.", "r²SCAN+rVV10": 0.05, "HSE06-D3(BJ)": -0.02, "rev-vdW-DF2": 0.16, "RPBE": 0.7, "ωB97M-V": 0.18}], "agreement": {"margin": 0.03, "all methods but RPBE": {"on_each_member's_sign": {"agree": 1, "disagree": 0, "too_close_to_tell": 1}, "on_each_pair's_order": {"agree": 1, "disagree": 0}}, "all methods": {"on_each_member's_sign": {"agree": 0, "disagree": 1, "too_close_to_tell": 1}, "on_each_pair's_order": {"agree": 1, "disagree": 0}}, "HSE06-D3(BJ) against r²SCAN+rVV10": {"on_each_member's_sign": {"agree": 1, "disagree": 0, "too_close_to_tell": 1}, "on_each_pair's_order": {"agree": 1, "disagree": 0}, "mean_difference": 0.05, "mean_absolute_difference_as_percent_of_the_mean_size": 77.4, "mean_absolute_difference_in_changes_between_members_as_percent_of_their_mean_size": 77.4}, "rev-vdW-DF2 against r²SCAN+rVV10": {"on_each_member's_sign": {"agree": 2, "disagree": 0}, "on_each_pair's_order": {"agree": 1, "disagree": 0}, "mean_difference": 0.14, "mean_absolute_difference_as_percent_of_the_mean_size": 90.3, "mean_absolute_difference_in_changes_between_members_as_percent_of_their_mean_size": 19.4}, "ωB97M-V against r²SCAN+rVV10": {"on_each_member's_sign": {"agree": 2, "disagree": 0}, "on_each_pair's_order": {"agree": 1, "disagree": 0}, "mean_difference": 0.125, "mean_absolute_difference_as_percent_of_the_mean_size": 80.6, "mean_absolute_difference_in_changes_between_members_as_percent_of_their_mean_size": 3.2}, "RPBE against r²SCAN+rVV10": {"on_each_member's_sign": {"agree": 1, "disagree": 1}, "on_each_pair's_order": {"agree": 1, "disagree": 0}, "mean_difference": 0.675, "mean_absolute_difference_as_percent_of_the_mean_size": 435.5, "mean_absolute_difference_in_changes_between_members_as_percent_of_their_mean_size": 16.1}}}, {"quantity": "the adsorption energy, in eV", "methods_and_checks": ["Plane-wave PAW DFT on slabs in the DFT code, with no zero-point terms. A learned potential proposed the structures, r²SCAN+rVV10 converged them, and any other method is a single point on those. This sort of step hasn't been checked against measurements. Where 17 saddles from the same search were set against experiments, mostly for small molecules on silicon and metals, r²SCAN+rVV10's energy from the gas was off by 0.38 eV on average (70% of their mean size), and too low in 16. RPBE has no dispersion term, so can put a state that dispersion binds, as it does a large adsorbed molecule, far too high. The methods' agreement is therefore also counted without it."], "members": [{"member": "F", "note": "Its own record lists a doubt. It's at Hf79, which its earlier steps chose, so other members may be at other sites of the glass. In its path's product the new halogen also bridges to a second cation, Hf60. ", "r²SCAN+rVV10": -0.61, "HSE06-D3(BJ)": -0.52, "rev-vdW-DF2": -0.49, "RPBE": -0.17, "ωB97M-V": -0.57}, {"member": "Cl", "note": "Its own record lists a doubt. It's at Hf79, which its earlier steps chose, so other members may be at other sites of the glass.", "r²SCAN+rVV10": -0.62, "HSE06-D3(BJ)": -0.63, "rev-vdW-DF2": -0.51, "RPBE": 0.05, "ωB97M-V": -0.59}, {"member": "Br", "note": "Its own record lists a doubt. It's at Hf84, which its earlier steps chose, so other members may be at other sites of the glass.", "r²SCAN+rVV10": -0.71, "HSE06-D3(BJ)": -0.75, "rev-vdW-DF2": -0.61, "RPBE": -0.08, "ωB97M-V": -0.68}], "agreement": {"margin": 0.03, "all methods but RPBE": {"on_each_member's_sign": {"agree": 3, "disagree": 0}, "on_each_pair's_order": {"agree": 2, "disagree": 0, "too_close_to_tell": 1}}, "all methods": {"on_each_member's_sign": {"agree": 2, "disagree": 1}, "on_each_pair's_order": {"agree": 1, "disagree": 2}}, "HSE06-D3(BJ) against r²SCAN+rVV10": {"on_each_member's_sign": {"agree": 3, "disagree": 0}, "on_each_pair's_order": {"agree": 2, "disagree": 0, "too_close_to_tell": 1}, "mean_difference": 0.0133, "mean_absolute_difference_as_percent_of_the_mean_size": 7.2, "mean_absolute_difference_in_changes_between_members_as_percent_of_their_mean_size": 130.0}, "rev-vdW-DF2 against r²SCAN+rVV10": {"on_each_member's_sign": {"agree": 3, "disagree": 0}, "on_each_pair's_order": {"agree": 2, "disagree": 0, "too_close_to_tell": 1}, "mean_difference": 0.11, "mean_absolute_difference_as_percent_of_the_mean_size": 17.0, "mean_absolute_difference_in_changes_between_members_as_percent_of_their_mean_size": 20.0}, "ωB97M-V against r²SCAN+rVV10": {"on_each_member's_sign": {"agree": 3, "disagree": 0}, "on_each_pair's_order": {"agree": 2, "disagree": 0, "too_close_to_tell": 1}, "mean_difference": 0.0333, "mean_absolute_difference_as_percent_of_the_mean_size": 5.2, "mean_absolute_difference_in_changes_between_members_as_percent_of_their_mean_size": 10.0}, "RPBE against r²SCAN+rVV10": {"on_each_member's_sign": {"agree": 2, "disagree": 1}, "on_each_pair's_order": {"agree": 1, "disagree": 1, "too_close_to_tell": 1}, "mean_difference": 0.58, "mean_absolute_difference_as_percent_of_the_mean_size": 89.7, "mean_absolute_difference_in_changes_between_members_as_percent_of_their_mean_size": 230.0}}}, {"quantity": "the reaction energy, in eV", "methods_and_checks": ["Plane-wave PAW DFT on slabs in the DFT code, with no zero-point terms. A learned potential proposed the structures, r²SCAN+rVV10 converged them, and any other method is a single point on those. This sort of step hasn't been checked against measurements. Where 17 saddles from the same search were set against experiments, mostly for small molecules on silicon and metals, r²SCAN+rVV10's energy from the gas was off by 0.38 eV on average (70% of their mean size), and too low in 16. RPBE has no dispersion term, so can put a state that dispersion binds, as it does a large adsorbed molecule, far too high. The methods' agreement is therefore also counted without it."], "members": [{"member": "F", "note": "Its own record lists a doubt. It's at Hf79, which its earlier steps chose, so other members may be at other sites of the glass. Its path ends as *HfF–F + H (on 1 O), where F96 is shared with Hf60. It's to the lowest product found, which is at another bond or site than the path. The path's own is -0.55 eV in r²SCAN+rVV10, from a higher form of the surface. The lowest product also has Hf74–F94 formed, compared with the higher form of the surface. The lowest product found is another form of *HfF–F + H (on 1 O). This value counts from a form of the surface 0.24 eV below the prepared one in r²SCAN+rVV10. ", "r²SCAN+rVV10": -1.42, "HSE06-D3(BJ)": -1.24, "rev-vdW-DF2": -1.15, "RPBE": -0.63, "ωB97M-V": -1.43}, {"member": "Br", "note": "Its own record lists a doubt. It's at Hf84, which its earlier steps chose, so other members may be at other sites of the glass. Its path ends as *HfBr–Br + H (on 1 O). It's to the lowest product found, which is at another bond or site than the path. The path's own is +0.04 eV in r²SCAN+rVV10. The lowest product also has Hf71–Br94 formed, and O78–Hf84 parted, which its energy includes.", "r²SCAN+rVV10": -0.56, "HSE06-D3(BJ)": -0.63, "rev-vdW-DF2": -0.38, "RPBE": 0.26, "ωB97M-V": -0.59}], "agreement": {"margin": 0.03, "all methods but RPBE": {"on_each_member's_sign": {"agree": 2, "disagree": 0}, "on_each_pair's_order": {"agree": 1, "disagree": 0}}, "all methods": {"on_each_member's_sign": {"agree": 1, "disagree": 1}, "on_each_pair's_order": {"agree": 1, "disagree": 0}}, "HSE06-D3(BJ) against r²SCAN+rVV10": {"on_each_member's_sign": {"agree": 2, "disagree": 0}, "on_each_pair's_order": {"agree": 1, "disagree": 0}, "mean_difference": 0.055, "mean_absolute_difference_as_percent_of_the_mean_size": 12.6, "mean_absolute_difference_in_changes_between_members_as_percent_of_their_mean_size": 29.1}, "rev-vdW-DF2 against r²SCAN+rVV10": {"on_each_member's_sign": {"agree": 2, "disagree": 0}, "on_each_pair's_order": {"agree": 1, "disagree": 0}, "mean_difference": 0.225, "mean_absolute_difference_as_percent_of_the_mean_size": 22.7, "mean_absolute_difference_in_changes_between_members_as_percent_of_their_mean_size": 10.5}, "ωB97M-V against r²SCAN+rVV10": {"on_each_member's_sign": {"agree": 2, "disagree": 0}, "on_each_pair's_order": {"agree": 1, "disagree": 0}, "mean_difference": -0.02, "mean_absolute_difference_as_percent_of_the_mean_size": 2.0, "mean_absolute_difference_in_changes_between_members_as_percent_of_their_mean_size": 2.3}, "RPBE against r²SCAN+rVV10": {"on_each_member's_sign": {"agree": 1, "disagree": 1}, "on_each_pair's_order": {"agree": 1, "disagree": 0}, "mean_difference": 0.805, "mean_absolute_difference_as_percent_of_the_mean_size": 81.3, "mean_absolute_difference_in_changes_between_members_as_percent_of_their_mean_size": 3.5}}}]}